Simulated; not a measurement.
{"formula": "RbTlNiBr6", "space_group": "P312", "property": "band gap", "method": {"name": "HSE06, without phonons or spin–orbit coupling, but for the values that name the coupling", "program": "dft", "known_error": "In our tests on 44 magnetic insulators of 3d metals, HSE06 missed the measured gap, mostly an edge of absorption, by 0.7 eV on average, and was usually too wide."}, "notes": ["The least direct gap is taken within one spin.", "HSE06's band edges were sought on its k-mesh, at points where the ground state's bands lie at or near their edges, and where its own levels pointed to a narrower gap. So a place that symmetry doesn't fix is usually taken from those bands, and is only rough.", "Excitations within a partly filled d shell can absorb light far below this gap.", "That is with the moments along c, and is only an estimate, since a magnet's band edges may be other states in the two methods.", "Coordinates of k are in the reciprocal axes of the conventional cell.", "The remaining notes are on the crystal's structure and ground state.", "r²SCAN+U+rVV10 can choose the wrong magnetic order, or give one to a crystal that really has none."], "caution": "The crystal's structure or ground state is in some doubt; see the notes after the results.", "values": {"band_gap_eV": 2.58, "gap_type": "indirect, but nearly direct", "valence_top_at": "near k = (0, 0, 0.33)", "conduction_bottom_at": "Γ", "least_direct_gap_eV": 2.61, "least_direct_gap_at": "Γ", "band_gap_with_spin_orbit_eV": 2.46, "sizes_of_the_largest_moments_within_atomic_spheres_μB": {"Ni": 1.66}}, "structure": {"cell": {"a": 6.845, "c": 7.558}, "sites": [["Rb", "1a", 0, 0, 0], ["Tl", "1d", "1/3", "2/3", 0.5], ["Ni", "1f", "2/3", "1/3", 0.5], ["Br", "6l", 0.376, 0.0217, 0.2984]], "relaxed_in": "r²SCAN+U+rVV10 (U = 2.4 eV on Ni)", "starting_structure": "a calculated one from the Alexandria database"}, "ground_state": {"method": "r²SCAN+U+rVV10", "program": "dft", "energy_above_hull_meV_per_atom": 42, "band_gap_eV": 1.93, "band_gap_with_spin_orbit_eV": 1.81, "magnetic_order": "ferromagnetic", "kind_of_order_is_decided_in_this_method": false}, "notes_on_the_results": {"notes": ["At their nearest, the two edges' k-points lie 0.28 Å⁻¹ apart.", "Both edges belong to the majority spin.", "The gap with spin–orbit coupling is HSE06's, less the 0.12 eV that the coupling takes from the gap in r²SCAN+U+rVV10 on this structure.", "The remaining notes are on the crystal's structure and ground state.", "The magnetic order is undecided, since the lowest states are too close to rank with confidence."]}, "run_times": {"this_property": ["HSE06 single point with band energies (9 atoms, 3×3×3 k-mesh, bands at 4 k-points, spin-polarised): 55 s on 16 vCPUs (Intel Xeon)."]}}